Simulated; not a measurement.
{"reaction": "[AgH]2 → 2 AgH", "what": "Splitting the dimer of silver monohydride, in the gas", "about": "Each species is calculated as one uncharged molecule in vacuum, in its lowest form found, whatever its form in a real solid, liquid or vapour. Molecules are chosen to fill series, and some have never been made.", "series": ["Splitting the dimer of MH, in the gas", "Splitting the dimer of AgZ, in the gas"], "method": {"program": "The DFT code, in Gaussian basis sets, with all electrons and scalar relativity (X2C).", "structures": "Shapes, conformers and spins were searched with the learned potential OrbMol-v2. The lowest few of each spin were then relaxed in PBE0-D3(BJ), which also gave the harmonic vibrations. That used x2c-TZVPPall on C and H, and the energies' basis on other atoms.", "energies": "Single points on those structures, each with a search for lower electronic states, in x2c-TZVPPall (quadruple zeta from K on) with added diffuse functions, and with no counterpoise correction. Open shells are unrestricted, and so is a singlet where that lowers it. Each species has the spin that is lowest in ωB97M-V, which is the main method. ωB97M(2) is a double hybrid. Its second-order term can fail badly for a partly filled d shell, above all in the first row.", "CCSD(T)": "On restricted Hartree–Fock orbitals, in x2c-TZVPPall, plus MP2's change on going to x2c-QZVPPall with added diffuse functions. Hf to Hg instead have cc-pwCVTZ-PP and cc-pwCVQZ-PP, with core potentials. The valence is correlated, with any shells just under it, and the rest is frozen. It isn't extrapolated to a complete basis.", "thermal_terms": "An ideal gas at 1 bar, of rigid rotors with PBE0-D3(BJ)'s unscaled harmonic vibrations. The entropy of modes under about 100 cm⁻¹ is damped by Grimme's formula. Only one conformer counts, so entropies and free energies of floppy molecules are rough. All the methods share these terms, and the spin–orbit shift.", "charges_and_bond_orders": "Intrinsic charges and spin populations come from the DFT code's own form of intrinsic atomic orbitals, and bond orders are Wiberg–Mayer indices in similar orbitals.", "spin_orbit_coupling": "Its shift is that of self-consistent two-component PBE0, in a triple-zeta basis with spin–orbit core potentials on heavy atoms. A light degenerate radical has its first-order lowering instead, and a free F, Cl or Br atom has its hydride's shift plus that lowering (an atom's from the DFT code's built-in PBE atom)."}, "check_against_measurements": "This reaction counts as unchecked, as the check had too few cases like it. On 20 measured enthalpies of splitting dimers (halides of Li, Na, K, Al, Ga, In, Sn and Fe, and Al2Me6), ωB97M-V is off by a mean of 5 kJ/mol (3.1%), and passes the marks that were set beforehand.", "check_of_the_search": "Of 139 random reactions that were searched again, with 2.5 times the effort and other random starts, 0 of 263 species and 2 of 32 saddles came out over 4 kJ/mol lower. The largest fall in a barrier was 41 kJ/mol (13%). The reaction enthalpies moved by a mean of 0.1 kJ/mol (0.04%). That leaves out 1 whose repeat hadn't ended.", "products_less_reactants": {"enthalpy_at_298_K_kJ_per_mol": {"ωB97M-V": 106.0, "PBE0-D3(BJ)": 105.4, "r²SCAN-D4": 112.8, "ωB97M(2)": 115.6, "CCSD(T)": 108.4}, "agreement": "The 5 values agree on its sign. They span 10 kJ/mol, or 10% of ωB97M-V's.", "its_parts_kJ_per_mol": {"ωB97M-V electronic energy": 111.6, "spin–orbit shift": 0.6, "PBE0-D3(BJ) zero-point energy": -10.0, "heating to 298 K": 3.9}, "PBE0-D3(BJ)_entropy_at_298_K_J_per_mol_K": 110, "ωB97M-V_Gibbs_energy_at_1_bar_kJ_per_mol": {"298 K": 73, "500 K": 50, "700 K": 28}, "D3(BJ)_dispersion's_part_of_PBE0's_value_kJ_per_mol": 4.9}, "ceilings_on_the_rate": {"method": "A rough ceiling, as no path was searched: the equilibrium constant, times the rate at which the two products would rejoin if every collision of hard spheres 5 Å across did so, and at most kT/h. A barrier to rejoining, a change of spin or the need to line up makes the real rate lower, perhaps by powers of ten. It's the forward rate alone, in the high-pressure limit, so a small molecule at a reactor's pressure can be far slower, and a surface far faster. The rates aren't checked against measurements, and an error of 10 kJ/mol changes one 8-fold at 300 °C. The methods share their entropies, whose error can be tenfold too, and isn't in the spread.", "200 °C": {"log10_of_the_rate_per_s": {"ωB97M-V": 3.5, "PBE0-D3(BJ)": 3.6, "r²SCAN-D4": 2.8, "ωB97M(2)": 2.5, "CCSD(T)": 3.3}, "spread_across_methods_in_powers_of_ten": 1.1, "in_ωB97M-V": {"set_by": "the products' parting", "ΔH_kJ_per_mol": 106, "log10_of_the_prefactor_of_exp(−ΔH/RT)_per_s": 15.2}}, "300 °C": {"log10_of_the_rate_per_s": {"ωB97M-V": 5.5, "PBE0-D3(BJ)": 5.6, "r²SCAN-D4": 4.9, "ωB97M(2)": 4.7, "CCSD(T)": 5.3}, "spread_across_methods_in_powers_of_ten": 0.9, "in_ωB97M-V": {"set_by": "the products' parting", "ΔH_kJ_per_mol": 106, "log10_of_the_prefactor_of_exp(−ΔH/RT)_per_s": 15.2}}, "400 °C": {"log10_of_the_rate_per_s": {"ωB97M-V": 6.9, "PBE0-D3(BJ)": 7.0, "r²SCAN-D4": 6.4, "ωB97M(2)": 6.2, "CCSD(T)": 6.7}, "spread_across_methods_in_powers_of_ten": 0.8, "in_ωB97M-V": {"set_by": "the products' parting", "ΔH_kJ_per_mol": 105, "log10_of_the_prefactor_of_exp(−ΔH/RT)_per_s": 15.1}}}, "species": [{"species": "[AgH]2", "name": "silver monohydride dimer", "formula": "H2Ag2", "spin": "singlet", "spins_tried": ["singlet", "quintet"], "starts_relaxed": {"by the learned potential": 54, "by DFT, until clearly higher": 4}, "in_PBE0-D3(BJ)": {"bonds_to_the_centre": [{"ligand": "H", "count": 1, "binds": "bridging", "distances_Å": {"Ag–H": [1.719, 1.8]}, "sum_of_those_bonds'_orders": 0.8, "ligand's_intrinsic_charge_e": -0.32}, {"ligand": "H", "count": 1, "distances_Å": {"Ag–H": 1.654}, "bond_order": 0.71, "relaxed_force_constant_N_per_m": 180, "ligand's_intrinsic_charge_e": -0.4}], "distance_between_the_centres_Å": 2.713, "bond_order_between_the_centres": 0.23, "centre's_charge_e": {"intrinsic": 0.46, "Bader": 0.38}, "dipole_moment_D": 6.73, "highest_filled_level_eV": -6.06, "orbital_gap_eV": 3.0, "zero_point_energy_kJ_per_mol": 31.1, "entropy_at_298_K_J_per_mol_K": 299, "strongest_harmonic_infrared_bands_[cm⁻¹,km/mol]": [[118, 15], [324, 128], [492, 126], [1072, 171], [1762, 115]], "atoms_Å": "Ag 0.000 0.000 0.000; H -0.953 -0.658 1.270; Ag -0.712 -2.421 0.997; H -0.534 -4.054 0.803"}}, {"species": "AgH", "name": "silver monohydride", "formula": "HAg", "spin": "singlet", "spins_tried": ["singlet", "triplet"], "starts_relaxed": {"by the learned potential": 14, "by DFT, until clearly higher": 2}, "in_PBE0-D3(BJ)": {"bonds_to_the_centre": [{"ligand": "H", "count": 1, "distances_Å": {"Ag–H": 1.624}, "bond_order": 0.94, "relaxed_force_constant_N_per_m": 182, "ligand's_intrinsic_charge_e": -0.25}], "centre's_charge_e": {"intrinsic": 0.25, "Bader": 0.18}, "dipole_moment_D": 2.9, "highest_filled_level_eV": -6.82, "orbital_gap_eV": 4.75, "zero_point_energy_kJ_per_mol": 10.5, "entropy_at_298_K_J_per_mol_K": 205, "strongest_harmonic_infrared_bands_[cm⁻¹,km/mol]": [[1761, 68]], "atoms_Å": "Ag 0.000 0.000 0.000; H -0.021 0.575 1.519"}}], "notes_on_the_results": {"remarks": ["The dimer is bridged by 1 H."]}, "run_times": ["search over shapes, conformers and spins, with the learned potential OrbMol-v2, 2 runs (2 to 4 atoms): 11 to 39 s each on 4 vCPUs (AMD EPYC).", "PBE0-D3(BJ) relaxations and vibrations, in the DFT code (4 atoms): 204 s on 8 vCPUs (AMD EPYC).", "single points in four functionals, with PBE0's charges and bond orders, in the DFT code, 2 runs (2 to 4 atoms): 37 to 96 s each on 4 vCPUs (AMD EPYC).", "PBE0-D3(BJ) relaxations and vibrations, in the DFT code (2 atoms): 31 s on 4 vCPUs (AMD EPYC).", "PBE0 single points without and with spin–orbit coupling, in the DFT code, 2 runs (2 to 4 atoms): 5 to 10 s each on 4 vCPUs (AMD EPYC).", "CCSD(T) in a triple-zeta basis, and MP2 in a quadruple-zeta one, in the DFT code (4 atoms): 16 s on 8 vCPUs (AMD EPYC).", "CCSD(T) in a triple-zeta basis, and MP2 in a quadruple-zeta one, in the DFT code (2 atoms): 5 s on 4 vCPUs (AMD EPYC)."]}